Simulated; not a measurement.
{"material": "amorphous Sn₅₇In₃₅Zn₈ oxide", "nominal_atomic_percent": {"In": 12.75, "O": 63.57, "Sn": 20.77, "Zn": 2.91}, "how_its_cells_were_made": "The learned potential PET-MAD-S 1.6 cooled 6 melts of about 99 atoms (starting temperature 3400 to 3900 K) at 76 to 86 K/ps, with its pressure corrected to DFT's, to 45% of their starting temperature, and then to 300 K in a few ps. VASP, in r²SCAN+rVV10 without spin, then relaxed each glass's atoms and volume at 0 K. Springs kept the hot anions from pairing. So fast a quench leaves more disorder than a real glass has, and the composition may really crystallise or unmix.", "cell": "Number 4 of 6. One cell's values scatter about the glass's.", "atoms_in_the_cell": {"In": 12, "O": 63, "Sn": 21, "Zn": 3}, "structure": {"method": "A learned potential's quench, last relaxed in r²SCAN+rVV10 by our DFT code.", "cubic_cell_side_angstrom": 10.911, "positions_angstrom": {"In": [[1.17, 3.9, 10.61], [2.58, 9.51, 7.68], [0.77, 2.01, 2.89], [6.88, 8.89, 8.37], [8.99, 3.08, 0.84], [2.93, 5.74, 7.69], [6.79, 5.59, 1.93], [5.73, 8.71, 2.62], [7.18, 0.21, 0.72], [1.54, 7.15, 10.25], [1.67, 9.88, 2.26], [9.89, 5.71, 6.99]], "O": [[3.42, 7.38, 0.47], [1.28, 5.74, 1.09], [5.16, 3.65, 4.31], [5.12, 1.01, 4.63], [2.01, 5.31, 9.45], [7.76, 0.71, 2.66], [1.4, 7.11, 5.45], [2.03, 7.51, 2.86], [0.1, 10.76, 9.56], [10.64, 5.71, 3.81], [7.08, 7.01, 9.45], [0.56, 8.54, 0.8], [6.61, 10.57, 9.57], [10.24, 7.29, 9.78], [10.07, 3.29, 2.65], [10.76, 0.11, 2.63], [7.49, 4.7, 0.2], [4.8, 8.73, 9.3], [5.06, 1.43, 10.1], [7.46, 8.93, 3.68], [9.14, 4.21, 5.73], [10.72, 1.52, 6.62], [7.54, 1.89, 5.06], [5.96, 4.16, 6.61], [3.79, 6.24, 5.77], [3.74, 9.35, 6.0], [0.88, 4.84, 6.81], [6.83, 9.45, 6.46], [1.65, 9.61, 4.46], [2.49, 0.88, 3.04], [1.23, 2.44, 8.83], [8.74, 9.66, 1.0], [7.36, 5.89, 3.97], [4.74, 5.85, 8.86], [5.7, 2.13, 1.58], [7.58, 3.68, 2.64], [3.21, 3.73, 6.88], [0.57, 9.61, 7.07], [10.09, 4.32, 10.51], [8.56, 5.12, 8.42], [0.51, 2.05, 0.68], [5.43, 10.09, 1.11], [4.77, 5.05, 0.99], [9.49, 10.19, 5.29], [6.08, 3.55, 9.28], [3.93, 9.38, 3.4], [9.49, 7.48, 6.11], [3.04, 0.13, 8.92], [8.08, 1.72, 10.54], [2.25, 7.66, 8.38], [8.96, 9.42, 8.67], [9.15, 6.36, 1.47], [8.36, 1.19, 7.68], [2.67, 4.74, 3.36], [2.61, 10.53, 0.46], [1.08, 3.09, 4.82], [2.93, 2.79, 0.09], [2.93, 1.29, 6.16], [10.26, 8.43, 3.39], [4.73, 6.78, 3.43], [5.66, 1.34, 7.29], [6.26, 7.4, 1.09], [6.61, 6.65, 6.53]], "Sn": [[8.88, 5.9, 10.35], [9.96, 9.24, 10.43], [5.62, 5.55, 5.09], [3.33, 0.03, 4.64], [8.99, 4.54, 3.81], [1.47, 2.62, 6.83], [9.05, 10.12, 3.2], [9.98, 10.84, 7.63], [4.87, 3.18, 0.1], [6.42, 2.15, 3.42], [3.13, 7.91, 4.65], [1.4, 5.08, 4.81], [0.0, 8.71, 5.34], [3.2, 6.03, 1.99], [4.69, 2.59, 6.11], [0.01, 6.97, 2.19], [4.43, 10.45, 10.33], [6.78, 1.63, 8.92], [5.14, 7.07, 10.39], [6.55, 5.29, 8.15], [1.69, 1.05, 10.24]], "Zn": [[8.99, 2.37, 6.19], [6.84, 0.32, 5.97], [7.71, 8.05, 5.45]]}}, "density": {"method": "The volume that VASP's r²SCAN+rVV10 gave after the learned potential's quench.", "known_error": "It was 4% from the measured density (root mean square) in 45 oxide glasses and dense films.", "g_per_cm3": 6.49}, "thermal_conductivity": {"method": "Calculated by the harmonic theory of Allen and Feldman, in r²SCAN+rVV10 without spin, by our plane-wave PAW DFT code. That relaxed the cell's atoms again at its volume, to 0.003 eV/Å, and found its force constants by perturbation theory, at 500 eV and Γ. They were interpolated to 4×4×4 wavevectors, with the long-ranged forces of the Born charges. A mode's diffusivity sums its couplings to the others by the heat flux, and we gave that sum's delta function a Gaussian's standard deviation of 1 meV, which is four spacings of the lower half of the modes. The modes have Bose–Einstein statistics, and the structure is frozen at every temperature. Anharmonicity, the long free paths of sound waves, any electrons' heat and a film's interfaces are left out.", "known_error": "It usually reads low, and it failed its check on films. For about 55 bulk oxide glasses at room temperature, it gave a median 0.8 of the measured value, and 0.65 to 1.1 for eight in ten. About a quarter of those were measured as diffusivities, which we multiplied by our own heat capacities. For 19 oxide and nitride films the median was 0.8 too, but that range was 0.5 to 1.6, and it predicted the changes between one laboratory's films no better than assuming none. In–Zn and In–Ga–Zn oxides read 0.45 to 0.75, and no oxide of Hf or Zr could be checked. Other temperatures are nearly unchecked, and the cold values can be much lower still, as Si₃N₄'s was at 100 K.", "cautions": ["Some of these results are doubtful; see the notes after them."], "at_300_k_w_per_m_k": 0.757, "along_x_y_and_z_at_300_k_w_per_m_k": [0.734, 0.764, 0.772], "by_temperature_w_per_m_k": {"100 K": 0.424, "150 K": 0.556, "200 K": 0.648, "250 K": 0.712, "300 K": 0.757, "400 K": 0.812, "500 K": 0.842, "600 K": 0.86}, "notes_on_the_results": {"cautions": ["In this cell, some interpolated modes away from Γ are imaginary, and are left out."]}}, "dielectric_response": {"method": "Perturbation theory in r²SCAN+rVV10 by our DFT code, on a shifted 2×2×2 mesh, with the ions' part from the harmonic modes at Γ. One soft mode can dominate that part in a cell.", "known_error": "These weren't themselves checked against measurements. In 356 oxide cells both constants were a median 2% above those of a method in VASP, whose static constant erred by about 25% against measured oxides. That one was 1.6 to 1.8 times too high for five of nine films with much La or Zr, and only 0.4 to 0.6 of the four highest measured constants, those of Nb₂O₅, SrTa₂O₆, LaLuO₃ and a bismuth borate.", "electronic_dielectric_constant": 4.3, "static_dielectric_constant": 18.8, "mean_born_charges_e": {"In": 3.3, "O": -2.09, "Sn": 4.06, "Zn": 2.17}}, "run_times": ["r²SCAN+rVV10 relaxation, perturbation theory with a field and Allen–Feldman sums in our DFT code (99 atoms): 579 s on 16 vCPUs (AMD EPYC)."]}